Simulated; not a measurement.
{"formula": "MoS0.233Te1.767", "space_group": "P6_3/mmc", "property": "random alloy", "of": {"alloy": "Mo(S1-xTex)2", "x": 0.883}, "method": {"name": "r²SCAN+rVV10 on a special quasirandom cell of 90 atoms, at 0 K and without the entropy of mixing; the gap is HSE06's without spin–orbit coupling, self-consistent on one k-point, plus what a dense mesh adds in the end members, and with degenerate band edges averaged", "program": "The DFT code, and icet 4.0 for the arrangement", "known_error": "In our tests on 150 semiconductors to which it gave 1 to 4 eV, HSE06 missed the measured gap by 0.3 eV on average, and was up to about 1 eV too narrow in ionic ones; in 15 alloys, mostly of tetrahedral semiconductors, its bowing was 0.2 eV off on average."}, "notes": ["The distances are means over each shared site's 3 nearest atoms.", "The formation energy is relative to bcc Mo, trigonal Te and orthorhombic S₈.", "Our list of phases has no other structure of this formula, so none was compared.", "Coordinates of k are in the reciprocal axes of the conventional cell."], "values": {"band_gap_eV": 1.26, "band_gap_with_spin_orbit_eV": 1.25, "gap_type": "indirect", "valence_top_at": "Γ", "conduction_bottom_at": "near k = (0.18, 0.18, 0)", "least_direct_gap_eV": 1.46, "gaps_to_the_conduction_edge_at_other_points_eV": {"K": 1.39}, "bowing_at_this_x_eV": 0.14, "end_members_gaps_in_this_structure_eV": {"MoS2": 1.47, "MoTe2": 1.24}, "mixing_energy_meV_per_atom": 12.3, "interaction_parameter_eV_per_shared_site": 0.179, "formation_energy_eV_per_atom": -0.374, "density_g_per_cm3": 7.29, "volume_Å3_per_atom": 24.99, "volume_above_vegards_law_percent": 1.2, "mean_nearest_neighbour_distances_Å": {"Mo–S": 2.42, "Mo–Te": 2.72}}, "structure": {"cell": {"a": 3.493, "c": 14.191}, "sites": [["Mo", "2c", "1/3", "2/3", 0.25], [{"S": 0.117, "Te": 0.883}, "4f", "1/3", "2/3", 0.6253]], "relaxed_in": "r²SCAN+rVV10", "starting_structure": "one between the relaxed MoS2 and MoTe2, both begun in the structure of MoS2, which is a measured one from the Crystallography Open Database"}, "ground_state": {"method": "r²SCAN+rVV10", "program": "dft", "energy_above_hull_meV_per_atom": 12}, "notes_on_the_results": {"notes": ["The structure is the supercell's average, in MoS2's symmetry, and the atoms lie up to 0.41 Å from its sites. A learned potential took the relaxation's first steps, and DFT finished it."]}, "run_times": {"this_property": ["r²SCAN+rVV10 single point, 5 runs (6 atoms): from 6 s (432 k-points) to 21 s (120 k-points) on 4 vCPUs, summing to 68 s.", "r²SCAN+rVV10 relaxation, 5 runs (6 atoms): from 13 s (432 k-points, 4 steps) to 36 s (98 k-points, 10 steps) on 4 vCPUs, summing to 2.0 min.", "r²SCAN+rVV10 relaxation (90 atoms, 2×2×2 k-mesh, 7 steps): 29 min on 16 vCPUs (AMD EPYC).", "r²SCAN+rVV10 single point with band energies, 7 runs (6 atoms): from 4 s (98 k-points, bands at 21 k-points) to 14 s (15 k-points, bands at 4 k-points) on 4 vCPUs, summing to 54 s.", "r²SCAN+rVV10 single point with band energies (90 atoms, 1 k-point, bands at 5 k-points): 6.3 min on 16 vCPUs (AMD EPYC).", "The learned potential PET-MAD, first guess at the structure, which DFT may not use (6 atoms): 13 s on 4 vCPUs (AMD EPYC).", "The learned potential PET-MAD, relaxations of the shaken end members, with the choice of their supercell (90 atoms): 44 s on 4 vCPUs (AMD EPYC).", "HSE06 single point with band energies, 4 runs (6 atoms, bands at 4 k-points): from 20 s (15 k-points) to 60 s (128 k-points) on 16 vCPUs, summing to 3.0 min.", "icet and the learned potential PET-MAD, search for a special quasirandom structure, and its relaxation to start DFT from (90 atoms): 1.7 min on 4 vCPUs (AMD EPYC).", "r²SCAN+rVV10+SOC single point with band energies, 2 runs (6 atoms, 15 k-points, bands at 4 k-points): 30 to 56 s each on 4 vCPUs (Intel Xeon).", "HSE06 single point with unfolded bands (90 atoms, 1 k-point, bands at 3 k-points): 54 min on 32 vCPUs (Intel Xeon).", "Together these used 40 vCPU-hours.", "Its runs, timed or not, include those on its pure end members."]}}